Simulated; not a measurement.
{"material": "HfO2 with V on 12.5% of the cation sites and N on 6.25% of the anion sites, stress-free", "series": ["Fluorite oxides with 4 V on cation sites and 4 N on anion sites, in a cell of 32 formula units, stress-free: the host changes", "HfO2 with 4 X on cation sites and 4 N on anion sites, in a cell of 32 formula units, stress-free: the element X changes", "HfO2 with n V on cation sites and n N on anion sites, in a cell of 32 formula units, stress-free: the number n changes"], "method": "Plane-wave PAW DFT in our DFT code, with static nuclei, in a neutral periodic cell of 32 formula units, Hf28V4O60N4. Structures were searched with the learned potential PET-MAD, which also proposed the steps, and relaxed on r²SCAN+rVV10's forces at the k-point (¼, ¼, ¼). Values in r²SCAN, PBEsol and LDA are each relaxed again in that functional, on its own lattice, and HSE06's are single points on the r²SCAN+rVV10 structures. Energies, gaps and charges are taken on four k-points that include Γ, after a search for lower electronic states, which also tries spin in the main method, and in the others if the gap is narrow. A gap is between the last filled and the first empty level there, a defect's included. The smooth cutoff is centred at 570 eV, or 510 eV in HSE06. The cell's edges are free and its angles held, but for the monoclinic phase's own. The polar phase's long axis is a, its polar and spacer layers alternate along b, and its polar axis is c. Space groups are those of the pure oxides. Each phase was tested for a plateau by relaxing its atoms further, towards 0.001 eV/Å, and then its cell if they moved, and any fall of over 0.5 meV per formula unit was kept. The cations are in one fixed quasi-random arrangement. Coordinations are Hoppe's effective ones, with their weighted bond lengths. PET-MAD tried each compensating vacancy or guest anion on each site in turn, separately in each stress-free phase. The search for the tetragonal phase leans against forms in which Hf and Zr lose their eighth bond, and of two searches for a sevenfold phase, one that keeps it whole is preferred to one that half collapses. Two cells' levels are lined up by the mean electrostatic potential at their O atoms. There is no vibrational, surface or interface energy.", "known_errors": ["The checks against measurements give mean differences, for r²SCAN+rVV10 unless another method is named. Our marks were set beforehand. A value's is in brackets, and changes between compositions or stresses have to be within 50% of their size, with 80% going the right way.", "The polar phase's lattice constants, against measured ones of HfO2 with Ce, Y or Zr and of ZrO2: 0.6% off on 16 values (mark 1%). This met our marks.", "The HSE06 gap, against a film of Hf0.5Zr0.5O2: 6% too high on 1 value (mark 10%). This met our marks.", "The tetragonal phase's energy over the monoclinic's at 0 K, against the heats of that change in hot HfO2 and ZrO2: 28% too high on 2 values (mark 30%); the change is 98% off. This missed our marks.", "Whether the dopants with which one lab found a high remanent polarisation (Y, La, Sr, Ba, Nd, Sm and Er) favour polar over monoclinic HfO2, at 6.25%, more than those with a low one (Al, Ga, In, Mg, Co and Ni): 42 of 42 pairs go the right way. This met our marks. The order within either group wasn't tested.", "Which way HfO2's phases move with more Y, Sr, Ba, Mg or Ce, against experiment: 5 of 6 go the right way. This met our marks. The wrong one is Mg's.", "Other dopants weren't checked, nor the effects of vacancies or strain.", "VASP's r²SCAN+rVV10 differs by 6% on 23 energies (of 36 meV per formula unit on average).", "In undoped crystals, on 33 energies (of 47 meV per formula unit on average), the differences from the RPA are 6% for r²SCAN+rVV10, 33% for r²SCAN, 13% for PBEsol, 35% for LDA and 50% for HSE06.", "A doped cell's stress-free phases are searched twice, the second time harder. So a lower form may remain.", "Another quasi-random arrangement of the dopants changed 84 energies between phases by 24% on average, and 28 meV per formula unit at most."], "doubts": ["Some of these results are doubtful; see the notes after them."], "energy_over_the_polar_phase_meV_per_formula_unit": {"monoclinic (P2₁/c)": {"r²SCAN+rVV10": -28.3, "r²SCAN": -38.5, "PBEsol": -46.1, "LDA": -44.1, "HSE06": -42.8, "methods_agree_on_the_sign": "yes"}, "antipolar orthorhombic (Pbca)": {"r²SCAN+rVV10": 12.9, "r²SCAN": 28.4, "PBEsol": 13.6, "LDA": -0.6, "HSE06": 41.0, "methods_agree_on_the_sign": "too close to tell"}, "tetragonal (P4₂/nmc)": {"r²SCAN+rVV10": 5.9, "r²SCAN": 9.1, "PBEsol": 5.2, "LDA": 0.6, "HSE06": 10.9, "methods_agree_on_the_sign": "too close to tell"}, "non-polar orthorhombic (Pbcn)": {"r²SCAN+rVV10": 21.9, "r²SCAN": -8.8, "PBEsol": 23.4, "HSE06": -25.4, "methods_agree_on_the_sign": "no among these, but there is no value in LDA"}}, "lowest_of_these": {"r²SCAN+rVV10": "monoclinic", "r²SCAN": "monoclinic", "PBEsol": "monoclinic", "LDA": "monoclinic", "HSE06": "monoclinic"}, "r²SCAN+rVV10_over_the_polar_phase_in_two_other_quasi_random_arrangements_searched_once_meV_per_formula_unit": [{"monoclinic": -60.0, "antipolar": -1.7, "tetragonal": 5.9, "Pbcn": 8.4}, {"monoclinic": -41.3, "antipolar": 7.9, "tetragonal": 3.6, "Pbcn": 18.8}], "changes": {"from": "HfO2, stress-free", "the monoclinic (P2₁/c) phase's energy over the polar phase's, in meV per formula unit": {"r²SCAN+rVV10": 15.9, "r²SCAN": 23.2, "PBEsol": 14.7, "LDA": 5.5, "HSE06": 26.5, "methods_agree_on_the_sign": "yes"}, "the antipolar orthorhombic (Pbca) phase's energy over the polar phase's, in meV per formula unit": {"r²SCAN+rVV10": 32.7, "r²SCAN": 44.4, "PBEsol": 30.3, "LDA": 18.0, "HSE06": 54.4, "methods_agree_on_the_sign": "yes"}, "the tetragonal (P4₂/nmc) phase's energy over the polar phase's, in meV per formula unit": {"r²SCAN+rVV10": -75.4, "r²SCAN": -73.6, "PBEsol": -70.1, "LDA": -67.7, "HSE06": -66.3, "methods_agree_on_the_sign": "yes"}, "the non-polar orthorhombic (Pbcn) phase's energy over the polar phase's, in meV per formula unit": {"r²SCAN+rVV10": -44.0, "r²SCAN": -29.2, "PBEsol": -39.2, "HSE06": -21.3, "methods_agree_on_the_sign": "yes among these, but there is no value in LDA"}, "the polar phase's gap, in eV": {"r²SCAN+rVV10": -2.59, "r²SCAN": -2.56, "PBEsol": -2.28, "LDA": -2.4, "HSE06": -2.48, "methods_agree_on_the_sign": "yes"}, "the polar phase's last filled and first empty levels, in eV": {"HSE06": [0.43, -2.05]}}, "phases": {"polar orthorhombic (Pca2₁)": {"search": "PET-MAD relaxed 331 starts, of which 235 kept this phase, and r²SCAN+rVV10 refined 16.", "r²SCAN+rVV10": {"a_b_c_A": [5.29, 4.989, 5.038], "volume_per_cation_site_A3": 33.24, "by_element": {"V": {"coordination": 4.0, "bond_A": 1.811, "bader_charge_e": 2.2}, "Hf": {"coordination": 6.4, "bond_A": 2.117, "bader_charge_e": 2.72}, "O": {"coordination": 3.1, "bond_A": 2.092, "bader_charge_e": -1.34}, "N": {"coordination": 1.0, "bond_A": 1.648, "bader_charge_e": -1.22}}, "mean_anion_shifts_from_fluorite_A": {"tetragonal_along_a": 0.409, "polar_along_c": 0.183, "antipolar_along_c": 0.268}, "rms_shift_from_the_pure_phase_A": 0.25}, "r²SCAN": {"a_b_c_A": [5.322, 4.997, 5.055]}, "PBEsol": {"a_b_c_A": [5.284, 4.99, 5.034]}, "LDA": {"a_b_c_A": [5.216, 4.95, 4.989]}, "gap_eV": {"r²SCAN+rVV10": 2.39, "r²SCAN": 2.42, "PBEsol": 2.1, "LDA": 1.97, "HSE06": 3.66}, "lowest_sites_found": [{"what": "N", "bonded_sites": ["Hf", "Hf", "V"], "nearest_dopant_A": 2.0}, {"what": "N", "bonded_sites": ["Hf", "Hf", "V", "V"], "nearest_dopant_A": 2.1}, {"what": "N", "bonded_sites": ["Hf", "Hf", "V"], "nearest_dopant_A": 2.1}, {"what": "N", "bonded_sites": ["Hf", "Hf", "V"], "nearest_dopant_A": 2.0}]}, "monoclinic (P2₁/c)": {"search": "PET-MAD relaxed 251 starts, of which 251 kept this phase, and r²SCAN+rVV10 refined 18.", "r²SCAN+rVV10": {"a_b_c_A": [5.283, 5.074, 5.126], "angles_deg": [90.0, 90.0, 99.1], "volume_per_cation_site_A3": 33.92, "by_element": {"V": {"coordination": 3.5, "bond_A": 1.8, "bader_charge_e": 2.19}, "Hf": {"coordination": 6.6, "bond_A": 2.121, "bader_charge_e": 2.71}, "O": {"coordination": 3.3, "bond_A": 2.103, "bader_charge_e": -1.33}, "N": {"coordination": 1.0, "bond_A": 1.638, "bader_charge_e": -1.18}}}, "r²SCAN": {"a_b_c_A": [5.312, 5.098, 5.129], "angles_deg": [90.0, 90.0, 99.0]}, "PBEsol": {"a_b_c_A": [5.271, 5.069, 5.135], "angles_deg": [90.0, 90.0, 99.6]}, "LDA": {"a_b_c_A": [5.201, 5.014, 5.107], "angles_deg": [90.0, 90.0, 99.8]}, "gap_eV": {"r²SCAN+rVV10": 2.12, "r²SCAN": 2.15, "PBEsol": 1.91, "LDA": 1.97, "HSE06": 3.41}, "last_filled_and_first_empty_levels'_shifts_from_the_polar_phase_eV": {"HSE06": [0.05, -0.19]}, "lowest_sites_found": [{"what": "N", "bonded_sites": ["Hf", "Hf", "V"], "nearest_dopant_A": 2.0}, {"what": "N", "bonded_sites": ["Hf", "Hf", "V"], "nearest_dopant_A": 2.0}, {"what": "N", "bonded_sites": ["Hf", "Hf", "V"], "nearest_dopant_A": 2.1}, {"what": "N", "bonded_sites": ["Hf", "Hf", "V"], "nearest_dopant_A": 2.1}]}, "antipolar orthorhombic (Pbca)": {"search": "PET-MAD relaxed 251 starts, of which 251 kept this phase, and r²SCAN+rVV10 refined 18.", "r²SCAN+rVV10": {"a_b_c_A": [5.183, 4.95, 5.026], "volume_per_cation_site_A3": 32.24, "by_element": {"V": {"coordination": 3.7, "bond_A": 1.852, "bader_charge_e": 2.17}, "Hf": {"coordination": 6.8, "bond_A": 2.129, "bader_charge_e": 2.72}, "O": {"coordination": 3.4, "bond_A": 2.119, "bader_charge_e": -1.34}, "N": {"coordination": 1.0, "bond_A": 1.634, "bader_charge_e": -1.16}}}, "r²SCAN": {"a_b_c_A": [5.193, 4.967, 5.042]}, "PBEsol": {"a_b_c_A": [5.18, 4.951, 5.023]}, "LDA": {"a_b_c_A": [5.139, 4.906, 4.976]}, "gap_eV": {"r²SCAN+rVV10": 2.37, "r²SCAN": 2.36, "PBEsol": 2.08, "LDA": 2.1, "HSE06": 3.64}, "last_filled_and_first_empty_levels'_shifts_from_the_polar_phase_eV": {"HSE06": [-0.14, -0.15]}, "lowest_sites_found": [{"what": "N", "bonded_sites": ["Hf", "Hf", "V"], "nearest_dopant_A": 2.0}, {"what": "N", "bonded_sites": ["Hf", "Hf", "V"], "nearest_dopant_A": 2.0}, {"what": "N", "bonded_sites": ["Hf", "Hf", "V"], "nearest_dopant_A": 2.0}, {"what": "N", "bonded_sites": ["Hf", "Hf", "V"], "nearest_dopant_A": 2.0}]}, "tetragonal (P4₂/nmc)": {"search": "PET-MAD relaxed 251 starts, of which 248 kept this phase, and r²SCAN+rVV10 refined 18.", "r²SCAN+rVV10": {"a_b_c_A": [5.234, 5.023, 5.027], "volume_per_cation_site_A3": 33.04, "by_element": {"V": {"coordination": 4.1, "bond_A": 1.803, "bader_charge_e": 2.21}, "Hf": {"coordination": 6.3, "bond_A": 2.12, "bader_charge_e": 2.73}, "O": {"coordination": 3.1, "bond_A": 2.085, "bader_charge_e": -1.33}, "N": {"coordination": 1.1, "bond_A": 1.696, "bader_charge_e": -1.28}}, "rms_shift_from_the_pure_phase_A": 0.34, "share_of_Hf_and_Zr_with_eight_bonds_of_those_that_vacancies_allow": 0.43}, "r²SCAN": {"a_b_c_A": [5.264, 5.035, 5.038]}, "PBEsol": {"a_b_c_A": [5.226, 5.026, 5.026]}, "LDA": {"a_b_c_A": [5.162, 4.985, 4.986]}, "gap_eV": {"r²SCAN+rVV10": 2.45, "r²SCAN": 2.47, "PBEsol": 2.15, "LDA": 2.13, "HSE06": 3.65}, "last_filled_and_first_empty_levels'_shifts_from_the_polar_phase_eV": {"HSE06": [-0.04, -0.05]}, "lowest_sites_found": [{"what": "N", "bonded_sites": ["Hf", "Hf", "Hf", "V"], "nearest_dopant_A": 2.1}, {"what": "N", "bonded_sites": ["Hf", "Hf", "V", "V"], "nearest_dopant_A": 2.1}, {"what": "N", "bonded_sites": ["Hf", "Hf", "Hf", "V"], "nearest_dopant_A": 2.1}, {"what": "N", "bonded_sites": ["Hf", "Hf", "Hf", "V"], "nearest_dopant_A": 2.1}]}, "non-polar orthorhombic (Pbcn)": {"search": "PET-MAD relaxed 251 starts, of which 251 kept this phase, and r²SCAN+rVV10 refined 18.", "r²SCAN+rVV10": {"a_b_c_A": [5.672, 4.863, 5.152], "volume_per_cation_site_A3": 35.53, "by_element": {"V": {"coordination": 4.1, "bond_A": 1.823, "bader_charge_e": 2.22}, "Hf": {"coordination": 5.8, "bond_A": 2.078, "bader_charge_e": 2.73}, "O": {"coordination": 2.8, "bond_A": 2.058, "bader_charge_e": -1.34}, "N": {"coordination": 1.0, "bond_A": 1.653, "bader_charge_e": -1.21}}}, "r²SCAN": {"a_b_c_A": [5.71, 4.861, 5.174]}, "PBEsol": {"a_b_c_A": [5.676, 4.865, 5.148]}, "gap_eV": {"r²SCAN+rVV10": 2.43, "r²SCAN": 2.45, "PBEsol": 2.14, "HSE06": 3.68}, "last_filled_and_first_empty_levels'_shifts_from_the_polar_phase_eV": {"HSE06": [-0.15, -0.12]}, "lowest_sites_found": [{"what": "N", "bonded_sites": ["Hf", "Hf", "V"], "nearest_dopant_A": 2.0}, {"what": "N", "bonded_sites": ["Hf", "V", "V"], "nearest_dopant_A": 2.0}, {"what": "N", "bonded_sites": ["Hf", "Hf", "V"], "nearest_dopant_A": 2.1}, {"what": "N", "bonded_sites": ["Hf", "Hf", "V"], "nearest_dopant_A": 2.0}]}}, "r²SCAN+rVV10_structure_of_the_polar_phase": {"cell_A": [[10.581, 0.0, 0.0], [0.0, 9.977, 0.0], [0.0, 0.0, 10.076]], "fractional_positions": {"V": "0.0275 0.9895 0.0036; 0.2188 0.4901 0.2601; 0.5162 0.5077 0.5190; 0.4626 0.7742 0.7707", "Hf": "0.0209 0.0088 0.4935; 0.9871 0.2339 0.2352; 0.9803 0.2349 0.7465; 0.0157 0.5074 0.0006; 0.0061 0.4988 0.5002; 0.9852 0.7404 0.2475; 0.9930 0.7440 0.7485; 0.2436 0.0153 0.2479; 0.2318 0.0069 0.7560; 0.2768 0.2592 0.0128; 0.2653 0.2421 0.5013; 0.2333 0.5030 0.7449; 0.2636 0.7339 0.0014; 0.2569 0.7333 0.4862; 0.5152 0.0231 0.0136; 0.5088 0.9965 0.4997; 0.5055 0.2673 0.2735; 0.4806 0.2414 0.7473; 0.5237 0.5198 0.9773; 0.4794 0.7352 0.2443; 0.7312 0.9972 0.2491; 0.7281 0.0062 0.7516; 0.7643 0.2480 0.9933; 0.7671 0.2324 0.4909; 0.7306 0.5029 0.2418; 0.7408 0.5120 0.7394; 0.7663 0.7481 0.9963; 0.7734 0.7463 0.5058", "O": "0.1522 0.1506 0.1255; 0.1162 0.1467 0.3724; 0.1372 0.1428 0.6252; 0.0887 0.1162 0.8727; 0.0708 0.4085 0.1775; 0.1820 0.4111 0.4234; 0.0693 0.4030 0.6710; 0.1812 0.4069 0.9225; 0.1441 0.6358 0.1316; 0.0911 0.6418 0.3849; 0.1404 0.6417 0.6280; 0.1128 0.6439 0.8787; 0.0727 0.9093 0.1671; 0.1811 0.9058 0.4137; 0.0760 0.9039 0.6652; 0.1868 0.9048 0.9282; 0.4034 0.1368 0.1368; 0.3662 0.1125 0.3810; 0.3842 0.0965 0.6309; 0.3525 0.1177 0.8844; 0.4364 0.3530 0.4460; 0.3140 0.3342 0.6788; 0.4300 0.3562 0.9166; 0.4065 0.6289 0.0917; 0.3199 0.6238 0.3256; 0.3640 0.6196 0.8479; 0.3243 0.8583 0.1591; 0.4227 0.8375 0.4181; 0.3209 0.8329 0.6742; 0.6529 0.1397 0.1264; 0.6107 0.1236 0.3760; 0.6326 0.1357 0.6238; 0.6004 0.1477 0.8782; 0.5745 0.4033 0.1463; 0.6718 0.3675 0.3829; 0.5697 0.4057 0.6707; 0.6870 0.4149 0.9114; 0.6442 0.6449 0.1165; 0.5737 0.6004 0.3625; 0.6543 0.6150 0.5917; 0.6110 0.6585 0.8501; 0.5676 0.9044 0.1738; 0.6725 0.8914 0.4214; 0.5659 0.8857 0.6746; 0.6840 0.9173 0.9319; 0.9083 0.1031 0.0940; 0.8657 0.1032 0.3572; 0.8868 0.1014 0.6120; 0.8374 0.1339 0.8487; 0.8295 0.3442 0.1625; 0.9300 0.3374 0.4137; 0.8220 0.3496 0.6529; 0.9335 0.3489 0.9153; 0.8909 0.6082 0.1221; 0.8464 0.6062 0.3735; 0.8965 0.6130 0.6252; 0.8651 0.6184 0.8719; 0.8200 0.8386 0.1763; 0.9303 0.8465 0.4215; 0.8211 0.8423 0.6817", "N": "0.3190 0.3801 0.1951; 0.3924 0.5845 0.5811; 0.4353 0.8577 0.9060; 0.9416 0.8718 0.9314"}}, "notes_on_the_results": {"doubts": ["The cell that is listed as tetragonal is so only on average. It has distorted with the cell's own period, and only 43% of the Hf and Zr that could have eight bonds keep them. An undistorted tetragonal phase would lie higher.", "In LDA, the Pbcn phase relaxed to a structure nearer to the polar phase. It ended 0.23 Å rms from the pure polar phase, with 0 atoms over 0.7 Å from its sites, and 25% of the way to the Pbcn phase."]}, "run_times": ["one phase's search with PET-MAD, and its r²SCAN+rVV10 relaxations in our DFT code, 20 runs (96 atoms): 769 to 7,748 s each on 8 vCPUs (AMD EPYC, Intel Xeon).", "tighter r²SCAN+rVV10 relaxations of the phases in our DFT code, 15 runs (96 atoms): 49 to 383 s each on 8 vCPUs (AMD EPYC, Intel Xeon).", "r²SCAN+rVV10 single points in our DFT code, with a search for lower electronic states and Bader charges (96 atoms): 3,180 s on 8 vCPUs (Intel Xeon).", "the phases, bands and saddle relaxed again in r²SCAN, in our DFT code, with steps from PET-MAD (96 atoms): 3,275 s on 8 vCPUs (Intel Xeon).", "tighter r²SCAN relaxations of the phases in our DFT code (96 atoms): 825 s on 8 vCPUs (Intel Xeon).", "r²SCAN single points in our DFT code, with a search for lower electronic states (96 atoms): 1,606 s on 8 vCPUs (Intel Xeon).", "the phases, bands and saddle relaxed again in PBEsol, in our DFT code, with steps from PET-MAD (96 atoms): 1,047 s on 8 vCPUs (Intel Xeon).", "tighter PBEsol relaxations of the phases in our DFT code (96 atoms): 296 s on 8 vCPUs (Intel Xeon).", "PBEsol single points in our DFT code, with a search for lower electronic states (96 atoms): 205 s on 8 vCPUs (Intel Xeon).", "the phases, bands and saddle relaxed again in LDA, in our DFT code, with steps from PET-MAD (96 atoms): 2,777 s on 8 vCPUs (Intel Xeon).", "tighter LDA relaxations of the phases in our DFT code (96 atoms): 341 s on 8 vCPUs (Intel Xeon).", "LDA single points in our DFT code, with a search for lower electronic states (96 atoms): 189 s on 8 vCPUs (Intel Xeon).", "HSE06 single points in our DFT code, with a search for lower electronic states (96 atoms): 67 s on one H100.", "r²SCAN+rVV10 single points in our DFT code, with a search for lower electronic states, 2 runs (96 atoms): 479 to 838 s each on 8 vCPUs (Intel Xeon)."]}